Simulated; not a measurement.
{"formula": "Cu2BeSiSe4", "space_group": "I-42m", "property": "quasiparticle band gap", "method": {"name": "G₀W₀ from r²SCAN with the DFT code's correction for the incomplete basis, without phonons or spin–orbit coupling, but for the values that name the coupling", "program": "The DFT code, with the basis correction from", "known_error": "In our tests on 40 compounds of Cu, G₀W₀ from r²SCAN with the basis correction and the self-energy's diagonal alone missed 26 measured band gaps by 0.3 eV on average (by 14% in the median) and by 0.8 at worst, and was too wide in 6 and too narrow in 20. It lay from 0.19 eV below to 0.78 eV above the 14 measured optical gaps, which excitons can lower, and differed from them by 7% in the median. Spin–orbit coupling was included in those tests."}, "notes": ["For the gap with spin–orbit coupling, each band edge is moved as the coupling moves it in r²SCAN.", "Coordinates of k are in the reciprocal axes of the conventional cell.", "The remaining notes are on the crystal's structure and ground state.", "Another structure of this formula, one from our own calculations in space group I-4, lies 34 meV per atom below the crystal."], "caution": "Some of these results are doubtful; see the notes after them.", "values": {"band_gap_eV": 1.89, "gap_type": "direct, or nearly so", "valence_top_at": "Γ", "conduction_bottom_at": "Γ", "least_direct_gap_eV": 1.89, "numerical_error_eV": 0.25, "quasiparticle_weight_at_valence_top": 0.73, "quasiparticle_weight_at_conduction_bottom": 0.78, "gap_between_the_same_states_in_r²SCAN_eV": 1.02, "gap_between_the_same_states_with_bare_exchange_eV": 9.3, "band_gap_with_spin_orbit_eV": 1.84, "least_direct_gap_with_spin_orbit_eV": 1.84}, "structure": {"cell": {"a": 5.312, "c": 11.176}, "sites": [["Cu", "4d", 0, 0.5, 0.25], ["Be", "2a", 0, 0, 0], ["Si", "2b", 0, 0, 0.5], ["Se", "8i", 0.247, 0.247, 0.1187]], "relaxed_in": "r²SCAN", "starting_structure": "a calculated one, made by putting other elements into a structure from the Materials Project or the Crystallography Open Database and relaxing it with the learned potential PET-OMat"}, "ground_state": {"method": "r²SCAN", "program": "dft", "energy_above_hull_meV_per_atom": 37, "band_gap_eV": 1.0, "magnetic_order": "none"}, "notes_on_the_results": {"notes": ["Other k-points, in another valley or along a flat band, lie so near an edge in energy that whether the gap is direct is too close to tell. Taken at face value, the conduction band is 0.01 eV higher at the zone-boundary point k = (0.5, 0.5, 0) than at Γ.", "In r²SCAN the conduction-band bottom is at the zone-boundary point k = (0.5, 0.5, 0), where G₀W₀'s band is too near its own bottom to tell which is lower.", "On 75 k-points, with the screening and the empty bands cut off at 100 eV, G₀W₀'s gap is an unconverged 1.51 eV between the final edge states. Extrapolating the mesh, from 32 and 75 points, changes that by +0.03 eV. The DFT code's own correction for the incomplete basis, taken from two further runs on that finer mesh, one without it and one with it and with the program's own choice of bands and screening cutoff, changes it by +0.35 eV. The numerical error is about ±0.25 eV, mostly from the basis. The basis's share of that error isn't measured for this crystal, but is taken as 40% of the correction, and at least 0.25 eV.", "The compact d levels of Cu converge very slowly with the basis in GW, so where they form a band edge, the gap rests on the DFT code's correction for that basis, and may be off by a few tenths of an eV.", "As is usual, this G₀W₀ takes only the self-energy's diagonal, and linearises the quasiparticle equation. The weights Z are from the runs without the basis correction.", "The DFT code gives the quasiparticle levels and their correction for the basis, and our own scripts extrapolate them in k-points and interpolate them onto a denser mesh of k-points."]}, "run_times": {"this_property": ["G₀W₀@r²SCAN quasiparticle energies with their ground state (8 atoms, 32 k-points, 412 bands, 100 eV screening cutoff): 19 s on 4 vCPUs (AMD EPYC).", "G₀W₀@r²SCAN quasiparticle energies with their ground state (8 atoms, 75 k-points, 412 bands, 100 eV screening cutoff): 18 s on 16 vCPUs (AMD EPYC).", "r²SCAN single point with band energies (8 atoms, 75 k-points, bands at 16 k-points): 7 s on 4 vCPUs (AMD EPYC).", "G₀W₀@r²SCAN quasiparticle energies without the basis correction, with their ground state (8 atoms, 75 k-points, 412 bands, 100 eV screening cutoff): 51 s on 4 vCPUs (Intel Xeon).", "G₀W₀@r²SCAN quasiparticle energies with the basis correction, with their ground state (8 atoms, 75 k-points, 277 bands, 100 eV screening cutoff): 50 s on 4 vCPUs (Intel Xeon).", "r²SCAN+SOC single point with band energies (8 atoms, 75 k-points, with a search for the band edges over many further k-points): 14 s on 16 vCPUs (AMD EPYC).", "Together these used 17 vCPU-minutes."]}}